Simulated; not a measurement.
{"formula": "TlMgPuCl6", "space_group": "P-31c", "property": "orbital make-up of the electronic states", "method": {"name": "r²SCAN+U (U = 1 eV on Pu), with Löwdin's projections of the states", "program": "dft", "known_error": "We haven't tested it with a U on an f shell, and without a U another choice of orbitals often changes a share by 10 to 60% of itself, and typically moves a centre by 0.1 eV, or by 0.3 for an early metal's d and 0.7 for a metal's p."}, "notes": ["The DFT code projects the states on free atoms' orbitals, made orthogonal by Löwdin's method, and our own script averages over energy, so counts and shares are approximate.", "A shell's centre is the mean energy of the middle 80% of its filled states, over all its element's atoms, and its marks are the means around their 10% and 90% points. Its count includes its share of the bonds, so a formally empty shell has one too.", "Energies are from the valence-band top, and states are counted down to −12 eV, or −17 for Tl 6s, Tl 6p, Pu 6d and Cl 3p. A shell may have gaps between its marks, so its centre is a mean and needn't be a level. Weight in a distant band can pull a mark far out, and the centre too.", "The U lowers the filled states of the shell that it acts on and raises the empty ones, so these figures depend on its size.", "In reality the 5f states of Pu are much changed by spin–orbit coupling and by correlation, which are left out, so their figures are only a rough guide.", "The shares of the highest filled and the lowest empty state are means over any states that are degenerate with them. Those within 0.3 eV can differ, since a flatter band nearby can outweigh that state.", "The rest of the states lies in shells that aren't named, such as most elements' outer s, or in no orbital, as between the atoms. Most metals' empty p shells aren't projected on, so their neighbours' counts and shares take in part of that weight.", "The d shell of Pu is wide enough to take in part of the neighbours' states, so its weight in the filled states can be too high.", "These states are calculated without spin–orbit coupling, which would split Tl 6p.", "The remaining notes are on the crystal's structure and ground state.", "With spin–orbit coupling a gap in r²SCAN+U is usually too narrow, so it needn't be nearer the real one than the gap without.", "r²SCAN+U can choose the wrong magnetic order, or give one to a crystal that really has none."], "caution": "The crystal's structure or ground state is in some doubt; see the notes after the results.", "values": {"filled_shells": {"Tl 6s": {"electrons_per_atom": 2.0, "centre_eV": -3.69, "lower_mark_eV": -5.1, "upper_mark_eV": -1.4}, "Tl 6p": {"electrons_per_atom": 0.6, "centre_eV": null, "lower_mark_eV": null, "upper_mark_eV": -2.3}, "Pu 6d": {"electrons_per_atom": 1.7, "centre_eV": null, "lower_mark_eV": null, "upper_mark_eV": -2.4}, "Pu 5f": {"electrons_per_atom": 5.2, "centre_eV": -0.56, "lower_mark_eV": -2.2, "upper_mark_eV": 0.0}, "Cl 3p": {"electrons_per_atom": 5.5, "centre_eV": -2.78, "lower_mark_eV": -4.0, "upper_mark_eV": -1.9}}, "shares_within_0.3_eV_of_the_valence_band_top_percent": {"Pu 5f": 92, "Cl 3p": 7, "the rest": 1}, "shares_within_0.3_eV_of_the_conduction_band_bottom_percent": {"Pu 5f": 92, "Cl 3p": 6, "the rest": 1}, "shares_of_the_highest_filled_state_percent": {"Pu 5f": 97, "Cl 3p": 2, "the rest": 1}, "shares_of_the_lowest_empty_state_percent": {"Pu 5f": 94, "Cl 3p": 4, "Pu 6d": 1, "the rest": 1}, "other_spins_edge_below_the_valence_band_top_eV": 1.04, "other_spins_edge_above_the_conduction_band_bottom_eV": 1.68, "top_and_bottom_have_opposite_spins": false}, "structure": {"cell": {"a": 6.893, "c": 13.678}, "sites": [["Tl", "2b", 0, 0, 0], ["Mg", "2c", "1/3", "2/3", 0.25], ["Pu", "2d", "2/3", "1/3", 0.25], ["Cl", "12i", 0.024, 0.3819, 0.1431]], "relaxed_in": "r²SCAN+U (U = 1 eV on Pu)", "starting_structure": "a calculated one from the Alexandria database"}, "ground_state": {"method": "r²SCAN+U", "program": "dft", "energy_above_hull_meV_per_atom": 36, "magnetic_order": "ferromagnetic", "kind_of_order_is_decided_in_this_method": false}, "notes_on_the_results": {"notes": ["Part of Tl 6p lies far down, among the s bands, which pull its lower mark down to −15.0 eV, and can pull its centre too, which comes out at −5.35 eV, so neither is given as a value.", "Part of Pu 6d lies far down, among the s bands, which pull its lower mark down to −15.0 eV, and can pull its centre too, which comes out at −6.01 eV, so neither is given as a value.", "The remaining notes are on the crystal's structure and ground state.", "The ground state's moments on plutonium are the spins alone, without the orbital moments that spin–orbit coupling brings. The real moments on plutonium, and their order, may be quite different, or they may vanish.", "The magnetic order is undecided, since the lowest states are too close to rank with confidence.", "An order of the f orbitals shifts atoms by up to 0.02 Å, which is averaged out in the structure that is given.", "The electrons with a U may settle in several states, and this is the lowest that a search found in this cell."]}, "run_times": {"this_property": ["r²SCAN+U single point with density of states (18 atoms, 75 k-points, 400-point k-mesh for the density of states, spin-polarised): 4.2 min on 16 vCPUs (Intel Xeon)."]}}